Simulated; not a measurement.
{"formula": "CdZnTeSe", "space_group": "R3m", "property": "Seebeck coefficient against doping and temperature", "of": {"carriers": "holes"}, "method": {"name": "Boltzmann equation at a constant relaxation time, on r²SCAN's bands with spin–orbit coupling and without rVV10", "program": "The DFT code and BoltzTraP2 26.3.1", "known_error": "In our tests on 18 doped crystals with gaps under 1 eV in r²SCAN, it missed 76 measured coefficients by 24 μV/K in the median, and nine in ten by under 100."}, "notes": ["BoltzTraP2 interpolated the bands from 132 k-points that symmetry leaves distinct, and misses further points near the edges by about 1 meV.", "Each mass is that of one parabolic band with as many holes and the same conductivity or Seebeck coefficient.", "The values without an axis are for grains of all orientations side by side.", "While one sign of carrier conducts, the coefficient depends on how the relaxation time changes with energy, and not on its length. The second set of values has scattering in proportion to the density of states, which in doped crystals missed measurements by more, nearly always falling short, and sometimes had the wrong sign.", "Doping only moves the Fermi level in the static crystal's bands, which is crude at 10²¹ per cm³. Phonon drag and polarons are left out, and whether the crystal can be so doped or so heated isn't calculated.", "The remaining notes are on the crystal's structure and ground state.", "Without spin–orbit coupling, a narrow gap in r²SCAN+rVV10 of a compound of Sb, Te, Hg or Tl can be too wide as well as too narrow.", "With spin–orbit coupling a gap in r²SCAN+rVV10 is usually too narrow, so it needn't be nearer the real one than the gap without."], "caution": "Some of these results are doubtful; see the notes after them.", "structure": {"cell": {"a": 4.308, "c": 21.078}, "sites": [["Cd", "3a", 0, 0, 0], ["Zn", "3a", 0, 0, 0.4918], ["Te", "3a", 0, 0, 0.8666], ["Se", "3a", 0, 0, 0.3761]], "relaxed_in": "r²SCAN+rVV10", "starting_structure": "a calculated one from the Alexandria database"}, "values": {"net_doping_per_cm3": [1e+18, 1e+19, 1e+20, 1e+21], "seebeck_coefficient_microvolt_per_K": {"300 K": [379, 197, 90, 29], "600 K": [515, 323, 167, 59], "900 K": [590, 402, 224, 89]}, "seebeck_coefficient_with_scattering_by_density_of_states_microvolt_per_K": {"300 K": [298, 120, 24, 11], "600 K": [412, 220, 74, 22], "900 K": [414, 292, 124, 35]}, "seebeck_coefficient_by_axis_microvolt_per_K": {"a": {"300 K": [376, 194, 85, 28], "600 K": [508, 316, 161, 57], "900 K": [585, 395, 218, 85]}, "c": {"300 K": [421, 240, 125, 34], "600 K": [569, 375, 202, 69], "900 K": [620, 444, 255, 103]}}, "conductivity_over_relaxation_time_1e18_per_ohm_m_s": {"300 K": [0.076, 0.69, 4.8, 34], "600 K": [0.055, 0.53, 4.5, 33], "900 K": [0.046, 0.45, 4.1, 32]}, "conductivity_over_relaxation_time_by_axis_1e18_per_ohm_m_s": {"a": {"300 K": [0.11, 0.96, 6.3, 41], "600 K": [0.073, 0.71, 5.8, 40], "900 K": [0.059, 0.58, 5.3, 38]}, "c": {"300 K": [0.017, 0.16, 1.8, 19], "600 K": [0.018, 0.18, 1.9, 18], "900 K": [0.019, 0.19, 1.9, 18]}}, "undoped_seebeck_coefficient_microvolt_per_K": {"600 K": -512, "900 K": -360}, "undoped_seebeck_coefficient_with_scattering_by_density_of_states_microvolt_per_K": {"600 K": -824, "900 K": -561}, "undoped_seebeck_coefficient_by_axis_microvolt_per_K": {"a": {"600 K": -387, "900 K": -280}, "c": {"600 K": -788, "900 K": -528}}, "undoped_conductivity_over_relaxation_time_1e18_per_ohm_m_s": {"600 K": 0.00017, "900 K": 0.0081}, "undoped_conductivity_over_relaxation_time_by_axis_1e18_per_ohm_m_s": {"a": {"600 K": 0.00018, "900 K": 0.0083}, "c": {"600 K": 0.00016, "900 K": 0.0079}}, "undoped_carriers_of_each_sign_per_cm3": {"600 K": 650000000000000.0, "900 K": 3.4e+16}, "fermi_level_below_the_valence_band_top_eV": {"300 K": [-0.05, 0.02, 0.13, 0.39], "600 K": [-0.17, -0.05, 0.1, 0.38], "900 K": [-0.33, -0.14, 0.05, 0.37]}, "conductivity_mass_in_electron_masses": {"300 K": [0.37, 0.41, 0.59, 0.83], "600 K": [0.51, 0.53, 0.62, 0.86], "900 K": [0.62, 0.63, 0.68, 0.89]}, "seebeck_mass_in_electron_masses": {"300 K": [0.41, 0.44, 0.69, 0.97], "600 K": [0.59, 0.61, 0.77, 1.0], "900 K": [0.75, 0.76, 0.84, 1.0]}, "highest_power_factor_over_relaxation_time_1e10_W_per_m_K2_s": {"300 K": 4.9, "600 K": 15, "900 K": 27}, "doping_at_that_power_factor_per_cm3": {"300 K": 3e+20, "600 K": 3e+20, "900 K": 4e+20}, "seebeck_coefficient_at_that_power_factor_microvolt_per_K": {"300 K": 64, "600 K": 108, "900 K": 130}, "with_a_coefficient_of_at_least_100_microvolt_per_K": {"highest_power_factor_over_relaxation_time_1e10_W_per_m_K2_s": {"300 K": 3.5}, "doping_at_that_power_factor_per_cm3": {"300 K": 7e+19}, "seebeck_coefficient_at_that_power_factor_microvolt_per_K": {"300 K": 100}}, "gap_of_these_bands_eV": 0.99}, "ground_state": {"method": "r²SCAN+rVV10", "program": "dft", "energy_above_hull_meV_per_atom": 32, "magnetic_order": "none"}, "notes_on_the_results": {"notes": ["The bands have a gap of 0.99 eV, against a gap of 1.22 eV without spin–orbit coupling.", "Within 0.3 eV of their top, the valence bands have maxima at Γ (one valley) and at Γ (one valley, 0.15 eV lower).", "The undoped values hang on the gap, and the coefficient above all on the assumption that electrons and holes have the same relaxation time. At 600 and 900 K they hold only for a perfect crystal, since a real one's defects can outnumber so few carriers. At 600 K the coefficient can be tens of μV/K off, since the sums count no state over 18 kT from the Fermi level. At 300 K the gap is too wide for the sums to give them.", "The highest power factor is sought among the dopings of 10¹⁷ to 10²¹ per cm³ that give the coefficient the carriers' own sign, and leave the Fermi level within 0.5 eV of the gap. At 300 K its coefficient is under 100 μV/K in size, so the carriers' own conduction of heat would leave a poor thermoelectric."]}, "run_times": {"this_property": ["r²SCAN single point, 2 runs (4 atoms): 3 s (108 k-points) and 8 s (392 k-points) on 4 vCPUs (Intel Xeon 6975P-C).", "r²SCAN single point with band energies, 2 runs (4 atoms, 108 k-points): 4 s (bands at 3 k-points) and 18 s (bands at 68 k-points) on 4 vCPUs.", "r²SCAN+SOC single point with band energies, 4 runs (4 atoms, 108 k-points): from 17 s (bands at 18 k-points) to 28 s (bands at 60 k-points) on 4 vCPUs (AMD EPYC), summing to 88 s.", "BoltzTraP2, band interpolation and Boltzmann transport (4 atoms, 10 bands, 132 irreducible k-points): 14 s on 4 vCPUs (Intel Xeon).", "BoltzTraP2, band interpolation and search for valleys (4 atoms, 10 bands, 132 irreducible k-points): 11 s on 4 vCPUs (Intel Xeon).", "Together these used 9.7 vCPU-minutes."]}}